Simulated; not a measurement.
{"formula": "CaFeSi2O6", "space_group": "C2/c", "property": "the electronic and static permittivities, Born charges and optical vibrations at Γ", "method": {"name": "the dielectric response, starting from the crystal as relaxed in r²SCAN+U (U = 2.5 eV on Fe)", "program": "our DFT code", "run_in": "PBEsol+U", "as_run": ["Perturbation theory here doesn't take r²SCAN+U with spin, so the crystal was relaxed again in PBEsol+U, with a U of 3.5 eV on Fe. Its cell is then 0.4% smaller, and its gap on the k-mesh is 2.83 eV."], "by_quantity": ["birefringence: PBEsol+U, of the electrons alone, at long wavelengths, on the crystal relaxed again in that, with a U of 3.5 eV on Fe; in size", "electronic permittivity, static permittivity: PBEsol+U, on the crystal relaxed again in that, with a U of 3.5 eV on Fe", "refractive index: PBEsol+U, of the electrons alone, at long wavelengths, on the crystal relaxed again in that, with a U of 3.5 eV on Fe"], "in_general": "Perturbation theory gives the electronic permittivity and Born charges, without dispersion corrections. Where it can't take the ground state's functional, the crystal is relaxed in another. Harmonic vibrations give the ions' part. Against measurements, r²SCAN's electronic permittivity was typically 5% off (HSE06's 2%), at worst 31% high or 66% low, and the top frequency 3%. Across 120 crystals, r²SCAN's static permittivity was typically 4% off below 20, and 21% above. Our DFT code gives the electrons' response and force constants. A repeat uses VASP. Our own scripts take slopes where VASP gives only forces or Berry phases, impose symmetry and sum rules, find the modes, and apply Gonze and Lee's formulas.", "caveats": ["In our tests on other crystals, without a U, PBEsol's electronic permittivity was typically 10% above measurement, and more at narrow gaps."]}, "notes": ["Our DFT code calculated the response to a field and the vibrations at Γ by perturbation theory in PBEsol+U, for the relaxed crystal, in its magnetic order."], "values": {"electronic_permittivity": 3.36, "static_permittivity": 9.9, "refractive_index": 1.834, "birefringence": 0.035, "lowest_optical_vibration_at_Γ_in_cm⁻¹": 103, "highest_vibration_at_Γ_without_the_longitudinal_shift_in_cm⁻¹": 1025, "highest_vibration_at_Γ_with_the_longitudinal_shift_in_cm⁻¹": 1097}, "structure": {"cell": {"a": 9.85, "b": 9.031, "c": 5.256, "beta": 104.67}, "sites": [["Ca", "4e", 0, 0.1999, 0.25], ["Fe", "4e", 0, 0.5911, 0.25], ["Si", "8f", 0.2118, 0.0927, 0.7658], ["O", "8f", 0.1199, 0.4085, 0.1545], ["O", "8f", 0.1359, 0.2461, 0.6751], ["O", "8f", 0.15, 0.0199, 0.0061]], "relaxed_in": "r²SCAN+U (U = 2.5 eV on Fe)", "starting_structure": "a measured one from the Crystallography Open Database"}, "notes_on_the_results": {"notes": ["Perturbation theory here doesn't take r²SCAN+U with spin, so the crystal was relaxed again in PBEsol+U, with a U of 3.5 eV on Fe. Its cell is then 0.4% smaller, and its gap on the k-mesh is 2.83 eV. In our tests on other crystals, without a U, PBEsol's electronic permittivity was typically 10% above measurement, and more at narrow gaps.", "Electronic permittivity ε∞, with the ions held: 3.35 along b, and from 3.31 to 3.44 in the plane of a and c, with a mean of 3.36. Well below the gap and above the vibrations, the mean gives a refractive index of 1.834, and the birefringence is 0.035.", "Born charges in e, as means over directions: Ca +2.50, Fe +2.32, Si +3.26, O1 −1.87 (principal values −2.35, −1.70 and −1.56), O2 −1.87 (principal values −2.60, −1.69 and −1.34), O3 −1.92 (principal values −2.88, −1.50 and −1.40).", "Static permittivity, with the ions free and the cell held: 8.78 along b, and from 8.49 to 12.3 in the plane of a and c, with a mean of 9.85. Of the 6.49 that the ions add to the mean, 1.11 comes from the vibration at 118 cm⁻¹ (kinetic energy 43% Ca, 39% O and 15% Fe), 0.78 from that at 283 cm⁻¹ (40% O, 37% Ca and 14% Si) and 0.76 from that at 177 cm⁻¹ (39% Fe, 30% Ca and 27% O). The polar vibrations' mean frequency, weighted by what each adds and taken over inverse squares, is 197 cm⁻¹.", "Optical vibrations at Γ, without the longitudinal shift, run from 103 to 1025 cm⁻¹, and number 57. The lowest one's kinetic energy is 57% Ca, 16% Si, 16% O and 12% Fe, and the highest one's 58% O and 42% Si. With the field that a long polar wave brings, the highest frequency in any direction is 1097 cm⁻¹."]}, "run_times": {"this_calculation": ["Our DFT code, PBEsol+U single point, 4 runs (40 atoms, spin-polarised): from 21 s to 53 s (both of those: 24 k-points) on 16 vCPUs (AMD EPYC), summing to 2.1 min.", "Our DFT code, PBEsol+U search for the lowest filling of the orbitals (40 atoms, 6 k-points, spin-polarised, light settings): 75 s on 4 vCPUs (AMD EPYC).", "Our DFT code, PBEsol+U relaxation (40 atoms, 24 k-points, spin-polarised, 6 steps): 1.7 min on 16 vCPUs (AMD EPYC).", "Our DFT code, PBEsol+U single point with band energies, 3 runs (40 atoms, 84 k-points, spin-polarised): from 22 s (bands at 20 k-points) to 85 s (bands at 81 k-points) on 16 vCPUs, summing to 2.4 min.", "Our DFT code, PBEsol+U DFPT Γ-point phonons, permittivity and Born charges with their ground state (40 atoms, 45 k-points, 96-point k-mesh for the field's response in a reduced basis, spin-polarised): 3.3 h on 16 vCPUs (Intel Xeon).", "Together these used 55 vCPU-hours."]}}